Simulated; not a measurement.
{"formula": "Ba7SrCu7CoO24", "space_group": "R3m", "property": "band gap", "method": {"name": "HSE06, without phonons or spin–orbit coupling", "program": "dft", "known_error": "In our tests HSE06 left no gap in two magnets that are measured to have one of about 1 eV or more."}, "notes": ["The calculation keeps the crystal's symmetry, so it could miss a gap that needs orbitals or charges to order, or atoms to pair.", "The remaining notes are on the crystal's structure and ground state.", "Without a U, r²SCAN can turn an insulating oxide or halide with moments into a metal.", "r²SCAN can give a metal moments that are too large, or that the real one lacks, and can choose the wrong order."], "structure": {"cell": {"a": 11.124, "c": 13.615}, "sites": [["Ba", "3a", 0, 0, 0], ["Ba", "9b", 0.1659, 0.8341, 0.3322], ["Ba", "9b", 0.1675, 0.8325, 0.8329], ["Sr", "3a", 0, 0, 0.4968], ["Cu", "3a", 0, 0, 0.2496], ["Cu", "9b", 0.167, 0.833, 0.0827], ["Cu", "9b", 0.1664, 0.8336, 0.5823], ["Co", "3a", 0, 0, 0.7476], ["O", "9b", 0.079, 0.921, 0.6667], ["O", "9b", 0.0838, 0.9162, 0.1663], ["O", "9b", 0.2518, 0.7482, 0.0029], ["O", "9b", 0.2534, 0.7466, 0.4948], ["O", "18c", 0.001, 0.2446, 0.4995], ["O", "18c", 0.0828, 0.4156, 0.6652]], "relaxed_in": "r²SCAN", "starting_structure": "a calculated one from the Materials Project"}, "values": {"band_gap_eV": 0.0}, "ground_state": {"method": "r²SCAN", "program": "dft", "energy_above_hull_meV_per_atom": 178, "band_gap_eV": 0.0, "magnetic_order": "ferromagnetic"}, "notes_on_the_results": {"notes": ["Neither spin has a gap at the Fermi level in HSE06."]}, "run_times": {"this_property": ["HSE06 single point with band energies, 2 runs (40 atoms, 32 k-points, bands at 5 k-points, spin-polarised): 5.0 to 7.4 min each on 32 vCPUs (AMD EPYC).", "PBEsol+U single point, 6 runs (40 atoms, 2×2×2 k-mesh, spin-polarised): 13 to 62 s each on 4 vCPUs (AMD EPYC), summing to 3.1 min.", "PBEsol+U search for the lowest filling of the orbitals (40 atoms, 2×2×2 k-mesh, spin-polarised, light settings): 3.7 min on 16 vCPUs (Intel Xeon).", "Together these used 7.8 vCPU-hours."]}}